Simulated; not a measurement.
{"material": "amorphous NbTaO₅ on Si", "family": "amorphous insulators on silicon, germanium and other cubic channels", "design": {"channel": "Si", "host": "Nb", "guest": "Ta", "share": 0.5, "nitrogen": 0}, "what": "band alignment of amorphous NbTaO₅ and Si(001), as the mean of 10 stacks", "method": "A stack is periodic, with two abrupt interfaces on Si(001), and has no native oxide, interlayer, hydrogen or fixed charge. The insulator has just enough extra anions to take the electrons of the faces' cut bonds. The insulator was melted and quenched between the faces by the learned potential PET-MAD, with every mass set to 25 u, under restraints that keep the channel whole, its back bonds free of anions, the anions apart and the film unpolarised. Then r²SCAN relaxed it for up to about eight steps at one k-point, with the channel's inner planes held, and lined up the two sides by the potentials at their atoms. The insulator's edges are medians over 6 cells of the glass alone, which PET-MAD quenched and r²SCAN relaxed. They are from PBE0 with 1/ε∞ of exact exchange, in one snapshot of PET-MAD's zero-point and 300 K vibrations. The channel's edges are HSE06's at r²SCAN's lattice, with the valence edge raised as spin–orbit coupling raises r²SCAN's. The code is our DFT code, but for the channel's lattice and spin–orbit shift and the glass's ε∞, which are VASP's. The optical permittivity is from r²SCAN in VASP.", "check_against_measurements": {"summary": "This method failed its check, against internal photoemission from one group on 12 channels and photoemission from seven groups on silicon. Between channels, a change in the insulator's conduction edge over the channel's valence edge was 0.68 eV off (root mean square), where 0.5 was allowed and predicting no change gives 0.70. A change of insulator was 0.69 eV off for electrons, against 0.64, and 0.87 for holes, against 0.92. Without silica, both were about twice as far off as predicting no change. Against internal photoemission, the conduction edges of insulators other than silica lay 0.5 eV too low on silicon, on average, and 0.5 eV too high on germanium. Barriers for holes were 0.7 eV too high on average, and Al₂O₃'s and HfO₂'s on silicon 0.9 to 2.3 eV too high. Nine of the alloy channels weren't compared, SiGe among them. The channel's gap, which the barrier for electrons subtracts, is unchecked, as are the density, the permittivity and the bonds.", "properties": {}}, "caveats": ["The potential feels no long-range field, and it sets where the ions near the interface end up, and so the interface's dipole. Melting eight pairs again in r²SCAN moved their mean barriers by up to 0.7 eV, and the standard errors leave that out.", "A stack has a gap if r²SCAN gives it over 0.3 eV at its one k-point. The others are averaged in, and the mean is unsound if they are the majority.", "By our own rule, a cell is partly crystallised if its cations' strongest Bragg peak is over half a perfect crystal's. Glassy ones have 0.15 to 0.4 of it, and some lie between.", "The hybrid's gaps of these glasses can miss those of real films by about 2 eV either way. Silica's is 9.9 eV against a measured 8.9 (Afanas'ev and Stesmans, 2000)."], "against_photoemission": "This very pair wasn't compared. In the check's Ta₂O₅ on Si, the barrier for holes is 0.53 eV above one group's measured value. This design may miss by another amount.", "percent_of_stacks_with_a_gap": 60.0, "channel_gap_ev": 1.117, "values": {"electron_barrier_ev": 0.325, "hole_barrier_ev": 3.646, "insulator_gap_ev": 5.088}, "standard_errors_of_sampling": {"electron_barrier_ev": 0.191, "hole_barrier_ev": 0.196, "insulator_gap_ev": 0.179}, "standard_deviation_between_stacks_ev": 0.536, "with_the_glass_edges_from": {"r2scan": {"electron_barrier_ev": -0.294, "hole_barrier_ev": 2.741}, "hse06": {"electron_barrier_ev": 0.052, "hole_barrier_ev": 3.428}, "dielectric_dependent_pbe0_at_rest": {"electron_barrier_ev": 0.408, "hole_barrier_ev": 3.84}}, "partly_crystallised_but_counted_with_the_rest": {"stacks": "0 of 10", "cells_of_the_glass": "0 of 6"}, "definitions": "The barrier for holes is the channel's valence edge less the insulator's, and that for electrons is the insulator's conduction edge less the channel's. By our own rule, the glass's valence edge passes over one filled level for every 20 anions, which in oxides usually puts it 0.2 to 0.7 eV under the highest, and with nitrogen can put it further. Its conduction edge passes over up to as many empty levels that are spread over fewer than ten atoms.", "run_times": ["r²SCAN and HSE06 on the channel's crystal in our DFT code (8 atoms): 26 s on 16 vCPUs (Intel Xeon).", "melt, quench and vibrations of the glass with PET-MAD, 6 runs (98 atoms): 1,525 to 1,622 s each on 4 vCPUs (AMD EPYC).", "r²SCAN relaxation of the glass in our DFT code, 6 runs (98 atoms): 204 to 607 s each on 16 vCPUs (AMD EPYC, Intel Xeon).", "levels of the glass in our DFT code, once with HSE06 and twice with dielectric-dependent PBE0, 6 runs (98 atoms): 235 to 574 s each on 16 vCPUs (AMD EPYC, Intel Xeon).", "melt and quench of the insulator on the channel with PET-MAD, 10 runs (216 atoms): 1,036 to 6,922 s each on 16 vCPUs (AMD EPYC).", "r²SCAN relaxation of the stack in our DFT code, 10 runs (216 atoms): 163 to 424 s each on 16 vCPUs (AMD EPYC, Intel Xeon)."]}